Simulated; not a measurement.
{"molecule": "Ir(CO)3(NO)", "what": "How tricarbonyl(nitrosyl)iridium ionises, takes up an electron and breaks into ions, in the gas", "formula": "C3IrNO4", "ligands": {"CO": "carbonyl", "NO": "nitrosyl"}, "about": "Each species is calculated as one molecule in vacuum, in its lowest form found. Molecules are chosen to fill series, and some have never been made.", "series": ["The ions of M(CO)3(NO), in the gas", "The ions of Ir(CO)ₙ(NO), in the gas", "Ions by the loss of CO from M(CO)3(NO), in the gas", "Ions by the loss of CO from Ir(CO)ₙ(NO), in the gas", "Ions by the loss of NO from M(CO)3(NO), in the gas", "Ions by the loss of NO from Ir(CO)ₙ(NO), in the gas"], "method": {"program": "PySCF 2.15.1, with density fitting. Our own code converges most of its orbitals, by direct minimisation, moves the atoms, and does some of its sums in a faster order.", "structures": "Relaxed in ωB97X-D3(BJ) and def2-TZVP (def2-SVP on C and H past 12 atoms), with core potentials beyond Kr, and with diffuse s and p functions for an anion. Differences of its forces gave the harmonic vibrations. Hirshfeld's charges and spins rest on spherical, spin-restricted Hartree–Fock atoms in their ground configurations, with fractional fillings.", "search": "A neutral's shapes, conformers and spins were searched with the learned potential OrbMol-v2, and then with DFT. Each ion was relaxed in its likely spins, first in def2-SVP, from the neutral's structure, from forms that the potential proposed and, with up to 8 atoms, from stretched and bent ones. It's the lowest form that any start reached, even if its bonds changed. Other isomers weren't searched for, and may lie lower.", "energies": "Differences of single points on those structures, with all electrons and scalar relativity (X2C), in x2c-TZVPPall with diffuse s, p and d functions (on H, x2c-TZVPall with a diffuse s). Each electronic state is the lowest found in ωB97X-D3(BJ), and the other methods start from it. Open shells are unrestricted, and so is a singlet where that was found to lower it. The main method is ωB97M-V, whose VV10 term is added after convergence, and B2GP-PLYP is a double hybrid. Each species has the spin that is lowest in ωB97M-V, unless all three other functionals put another lower. PBE0, and r²SCAN more so, tend to spread a hole or an extra electron too widely, which makes such ions too stable. An anion counts only if it holds its electron, in ωB97M-V and at its own structure, since the energy of one that doesn't depends on the basis.", "shared_terms": "Every method's value includes the same spin–orbit shift, from two-component X2C with Boettger's screening, in a split-valence basis, with 30% exact and 70% non-collinear Slater exchange, whose spin part is scaled where a transition metal's spin would otherwise change. In tests that scaling itself lowered a state by up to 0.14 eV (2% of an ionisation energy), and which states had it isn't recorded. The shift can also miss much of a degenerate level's lowering, which matters most in small radicals of heavy metals. Adiabatic values and thresholds are for 0 K, with the same unscaled zero-point energies. Vertical ones have none. An affinity is positive where the anion lies below the neutral.", "neutrals_whose_search_was_refined_in_PBE0-D3(BJ)_in_dft": ["Ir(CO)3(NO)", "Ir(CO)2(NO)", "CO", "Ir(CO)3", "NO"]}, "checks_against_measurements": ["On 24 measured vertical ionisation energies of transition metals' compounds (d⁰ and d¹⁰ halides and oxides, metallocenes and two carbonyls), ωB97M-V is off by a mean of 0.22 eV (2.3%), which passes the limit of 5% that was set beforehand, as do its trends. It had no case like this one, so this counts as unchecked.", "On 23 measured adiabatic ionisation energies of transition metals' compounds (small oxides, carbonyls, Cp compounds and three monofluorides), ωB97M-V is off by a mean of 0.22 eV (2.9%), which passes the limit of 5% that was set beforehand, as do its trends. It had no case like this one, so this counts as unchecked.", "On 36 measured adiabatic electron affinities of transition metals' compounds (mostly oxides and carbonyls, with only two halides), ωB97M-V is off by a mean of 0.20 eV (9.8%), which passes the limit of 12% that was set beforehand, as do its trends. It had no case like this one, so this counts as unchecked.", "On 14 measured vertical detachment energies (two thirds of them of metal halides' closed-shell anions), ωB97M-V is off by a mean of 0.13 eV (2.7%), but that is too few to judge. It gave no value for 1 more. Its mean signed error is -2.0%, and its largest is 0.22 eV. Its differences between related molecules are 17% off, and 5 of the 5 that are clearly not zero have the right sign. The other methods' mean errors are PBE0-D3(BJ) 11.1% on 14, r²SCAN-D4 15.0% on 14, B2GP-PLYP-D3(BJ) 5.4% on 14, CCSD(T) 1.2% on 14.", "On 16 measured thresholds of dissociative ionisation (of halomethanes, three hydrides and three carbonyls), ωB97M-V is off by a mean of 0.25 eV (2.1%), which passes the limit of 3% that was set beforehand, as do its trends. It had no case like this one, so this counts as unchecked.", "Vertical affinities and the other thresholds have no check of their own."], "check_of_the_search": "120 of these molecules, of up to 25 atoms, were drawn at random and calculated again from other starts, with twice the search. Of 63 main-group ones, 59 kept their ionisation energies and adiabatic affinity within 0.05 eV (about 0.5% of an ionisation energy), and in 1 a value changed by over 0.2 eV or only one search found the ion. Of 57 with a transition metal, 54 kept their ionisation energies and adiabatic affinity within 0.05 eV (about 0.5% of an ionisation energy), and in none a value changed by over 0.2 eV or only one search found the ion.", "check_in_a_second_code": "Psi4 1.11 repeated ωB97M-V's single points for 56 small molecules drawn at random, from its own first guess and with no search for the electronic state. Of 99 adiabatic ionisation energies and affinities, 88 agree within 0.02 eV (about 0.2% of an ionisation energy, or 1% of an affinity), and 9 differ by over 0.1 eV. In 8 of those Psi4's total energies are the higher, as they would be if it stopped in a higher state. The median difference is 0.3 meV. ", "doubts": ["Some of these results are doubtful; see the notes after them."], "ionisation": {"vertical_ionisation_energy": {"eV": {"ωB97M-V": 8.84, "PBE0-D3(BJ)": 8.98, "r²SCAN-D4": 9.04, "B2GP-PLYP-D3(BJ)": 9.4}, "agreement": "They agree on its sign, and span 0.56 eV (6% of ωB97M-V's).", "of_which_eV": {"spin–orbit": -0.04}}, "adiabatic_ionisation_energy": {"eV": {"ωB97M-V": 7.8, "PBE0-D3(BJ)": 8.2, "r²SCAN-D4": 8.56, "B2GP-PLYP-D3(BJ)": 8.68}, "agreement": "They agree on its sign, and span 0.88 eV (11% of ωB97M-V's).", "of_which_eV": {"zero-point": -0.01, "spin–orbit": 0.13}}, "the_ion's_relaxation_from_the_neutral's_structure_in_ωB97M-V_eV": -1.19, "the_orbital_that_is_emptied_in_ωB97M-V": {"percent_on": {"Ir 5d": 34, "O 2p": 26, "N 2p": 12, "C 2s": 11, "C 2p": 11, "beyond the free atoms' filled and partly filled shells": 5}, "rms_radius_Å": 1.9, "without_that_electron_it_is_a": "doublet"}}, "attachment": {"vertical_electron_affinity": {"eV": {"ωB97M-V": 0.48, "PBE0-D3(BJ)": 0.58, "r²SCAN-D4": 0.54, "B2GP-PLYP-D3(BJ)": 0.14}, "agreement": "They agree on its sign, and span 0.44 eV (92% of ωB97M-V's).", "of_which_eV": {"spin–orbit": 0.05}}, "adiabatic_electron_affinity": {"eV": {"ωB97M-V": 1.46, "PBE0-D3(BJ)": 1.57, "r²SCAN-D4": 1.6, "B2GP-PLYP-D3(BJ)": 0.92}, "agreement": "They agree on its sign, and span 0.68 eV (47% of ωB97M-V's).", "of_which_eV": {"zero-point": 0.06, "spin–orbit": -0.04}}, "anion's_vertical_detachment_energy": {"eV": {"ωB97M-V": 2.48, "PBE0-D3(BJ)": 2.52, "r²SCAN-D4": 2.38, "B2GP-PLYP-D3(BJ)": 2.48}, "agreement": "They agree on its sign, and span 0.14 eV (6% of ωB97M-V's).", "of_which_eV": {"spin–orbit": 0.0}}, "the_ion's_relaxation_from_the_neutral's_structure_in_ωB97M-V_eV": -1.01, "the_extra_electron's_orbital_in_the_relaxed_anion_in_ωB97M-V": {"percent_on": {"N 2p": 39, "O 2p": 31, "C 2p": 14, "Ir 5d": 9, "beyond the free atoms' filled and partly filled shells": 5}, "rms_radius_Å": 2.0, "note": "One of the two states is a broken-symmetry singlet, which can make this orbital too local.", "without_that_electron_it_is_a": "singlet"}}, "breaking": {"a_threshold_is": "The least energy that an electron has to bring, for two parts at rest in their lowest forms. An ion can appear later than that, since no barrier or rate of breaking is calculated, and attachment happens only at the molecule's resonances, which aren't calculated either. A negative threshold means that the step gives out energy. To break a bond into neutrals or an ion pair, an electron usually has to excite the molecule first, which can take several eV more than the energy given. Only the breaks that are listed were calculated, and another, such as one within a ligand or the loss of H2 or HX, may need less.", "breaks": [{"parts": [{"species": "Ir(CO)2(NO)", "name": "dicarbonyl(nitrosyl)iridium", "spins": {"Ir(CO)2(NO)": "singlet", "Ir(CO)2(NO)⁺": "doublet", "Ir(CO)2(NO)⁻": "doublet"}, "in_ωB97M-V_eV": {"adiabatic ionisation energy": 8.38, "adiabatic electron affinity": 2.13}}, {"species": "CO", "name": "carbon monoxide", "spins": {"CO": "singlet", "CO⁺": "doublet"}, "in_ωB97M-V_eV": {"adiabatic ionisation energy": 14.21}, "notes": ["No form of CO⁻ was found that holds its electron and lies less than 1 eV above CO, in ωB97X-D3(BJ) and without zero-point energy."]}], "thresholds": [{"bond dissociation energy at 0 K": "Ir(CO)3(NO) → Ir(CO)2(NO) + CO", "eV": {"ωB97M-V": 1.24, "PBE0-D3(BJ)": 1.49, "r²SCAN-D4": 1.6, "B2GP-PLYP-D3(BJ)": 1.74}, "agreement": "They agree on its sign, and span 0.50 eV (40% of ωB97M-V's).", "of_which_eV": {"zero-point": -0.1, "spin–orbit": 0.08}}, {"dissociative ionisation": "e⁻ + Ir(CO)3(NO) → Ir(CO)2(NO)⁺ + CO + 2 e⁻", "eV": {"ωB97M-V": 9.61, "PBE0-D3(BJ)": 10.05, "r²SCAN-D4": 10.33, "B2GP-PLYP-D3(BJ)": 10.64}, "agreement": "They agree on its sign, and span 1.03 eV (11% of ωB97M-V's).", "of_which_eV": {"zero-point": -0.1, "spin–orbit": 0.1}, "dissociation_energy_of_Ir(CO)3(NO)⁺_into_these_in_ωB97M-V_eV": 1.81}, {"dissociative ionisation": "e⁻ + Ir(CO)3(NO) → Ir(CO)2(NO) + CO⁺ + 2 e⁻", "eV": {"ωB97M-V": 15.45, "PBE0-D3(BJ)": 15.46, "r²SCAN-D4": 15.44, "B2GP-PLYP-D3(BJ)": 15.77}, "agreement": "They agree on its sign, and span 0.33 eV (2% of ωB97M-V's).", "of_which_eV": {"zero-point": -0.09, "spin–orbit": 0.08}, "dissociation_energy_of_Ir(CO)3(NO)⁺_into_these_in_ωB97M-V_eV": 7.65}, {"dissociative attachment": "e⁻ + Ir(CO)3(NO) → Ir(CO)2(NO)⁻ + CO", "eV": {"ωB97M-V": -0.89, "PBE0-D3(BJ)": -0.78, "r²SCAN-D4": -0.73, "B2GP-PLYP-D3(BJ)": -0.22}, "agreement": "They agree on its sign, and span 0.67 eV (75% of ωB97M-V's).", "of_which_eV": {"zero-point": -0.12, "spin–orbit": 0.08}, "dissociation_energy_of_Ir(CO)3(NO)⁻_into_these_in_ωB97M-V_eV": 0.57}, {"ion pair": "e⁻ + Ir(CO)3(NO) → Ir(CO)2(NO)⁻ + CO⁺ + e⁻", "eV": {"ωB97M-V": 13.32, "PBE0-D3(BJ)": 13.2, "r²SCAN-D4": 13.11, "B2GP-PLYP-D3(BJ)": 13.8}, "agreement": "They agree on its sign, and span 0.69 eV (5% of ωB97M-V's).", "of_which_eV": {"zero-point": -0.11, "spin–orbit": 0.08}}]}, {"parts": [{"species": "Ir(CO)3", "name": "tricarbonyliridium", "spins": {"Ir(CO)3": "doublet", "Ir(CO)3⁺": "singlet", "Ir(CO)3⁻": "singlet"}, "in_ωB97M-V_eV": {"adiabatic ionisation energy": 7.53, "adiabatic electron affinity": 2.43}}, {"species": "NO", "name": "nitric oxide", "spins": {"NO": "doublet", "NO⁺": "singlet", "NO⁻": "triplet"}, "in_ωB97M-V_eV": {"adiabatic ionisation energy": 9.35, "adiabatic electron affinity": 0.11}}], "thresholds": [{"bond dissociation energy at 0 K": "Ir(CO)3(NO) → Ir(CO)3 + NO", "eV": {"ωB97M-V": 1.73, "PBE0-D3(BJ)": 2.03, "r²SCAN-D4": 2.38, "B2GP-PLYP-D3(BJ)": 2.51}, "agreement": "They agree on its sign, and span 0.78 eV (45% of ωB97M-V's).", "of_which_eV": {"zero-point": -0.1, "spin–orbit": 0.11}}, {"dissociative ionisation": "e⁻ + Ir(CO)3(NO) → Ir(CO)3⁺ + NO + 2 e⁻", "eV": {"ωB97M-V": 9.27, "PBE0-D3(BJ)": 9.8, "r²SCAN-D4": 10.33, "B2GP-PLYP-D3(BJ)": 10.25}, "agreement": "They agree on its sign, and span 1.06 eV (11% of ωB97M-V's).", "of_which_eV": {"zero-point": -0.07, "spin–orbit": 0.12}, "dissociation_energy_of_Ir(CO)3(NO)⁺_into_these_in_ωB97M-V_eV": 1.47}, {"dissociative ionisation": "e⁻ + Ir(CO)3(NO) → Ir(CO)3 + NO⁺ + 2 e⁻", "eV": {"ωB97M-V": 11.08, "PBE0-D3(BJ)": 11.61, "r²SCAN-D4": 11.97, "B2GP-PLYP-D3(BJ)": 11.84}, "agreement": "They agree on its sign, and span 0.89 eV (8% of ωB97M-V's).", "of_which_eV": {"zero-point": -0.07, "spin–orbit": 0.11}, "dissociation_energy_of_Ir(CO)3(NO)⁺_into_these_in_ωB97M-V_eV": 3.28}, {"dissociative attachment": "e⁻ + Ir(CO)3(NO) → Ir(CO)3⁻ + NO", "eV": {"ωB97M-V": -0.7, "PBE0-D3(BJ)": -0.55, "r²SCAN-D4": -0.33, "B2GP-PLYP-D3(BJ)": -0.27}, "agreement": "They agree on its sign, and span 0.43 eV (61% of ωB97M-V's).", "of_which_eV": {"zero-point": -0.13, "spin–orbit": 0.11}, "dissociation_energy_of_Ir(CO)3(NO)⁻_into_these_in_ωB97M-V_eV": 0.76}, {"dissociative attachment": "e⁻ + Ir(CO)3(NO) → Ir(CO)3 + NO⁻", "eV": {"ωB97M-V": 1.62, "PBE0-D3(BJ)": 1.83, "r²SCAN-D4": 2.08, "B2GP-PLYP-D3(BJ)": 2.45}, "agreement": "They agree on its sign, and span 0.83 eV (51% of ωB97M-V's).", "of_which_eV": {"zero-point": -0.14, "spin–orbit": 0.11}, "dissociation_energy_of_Ir(CO)3(NO)⁻_into_these_in_ωB97M-V_eV": 3.08}, {"ion pair": "e⁻ + Ir(CO)3(NO) → Ir(CO)3⁻ + NO⁺ + e⁻", "eV": {"ωB97M-V": 8.64, "PBE0-D3(BJ)": 9.02, "r²SCAN-D4": 9.25, "B2GP-PLYP-D3(BJ)": 9.07}, "agreement": "They agree on its sign, and span 0.61 eV (7% of ωB97M-V's).", "of_which_eV": {"zero-point": -0.1, "spin–orbit": 0.11}}]}], "notes": ["In ωB97M-V the lowest dissociative ionisation here is e⁻ + Ir(CO)3(NO) → Ir(CO)3⁺ + NO + 2 e⁻, at 9.27 eV. It's the lowest in the other methods too.", "In ωB97M-V the lowest dissociative attachment here is e⁻ + Ir(CO)3(NO) → Ir(CO)2(NO)⁻ + CO, at -0.89 eV. Another is lower in B2GP-PLYP-D3(BJ)."]}, "structures": [{"species": "Ir(CO)3(NO)", "spin": "singlet", "in_ωB97X-D3(BJ)": {"parts": [{"part": "Ir", "count": 1, "Hirshfeld_charge_e": 0.05}, {"part": "CO", "count": 3, "distances_Å": {"Ir–C": 1.954}, "Hirshfeld_charge_e": 0.01}, {"part": "NO", "count": 1, "distances_Å": {"Ir–N": 1.779}, "Hirshfeld_charge_e": -0.07}], "angles_degrees": {"C–Ir–C": [98], "C–Ir–N": [119, 120]}, "zero_point_energy_eV": 0.887, "atoms_Å": "Ir 0.000 0.000 0.000; C -1.283 0.191 -1.461; O -2.028 0.253 -2.315; C -0.930 1.093 1.325; O -1.465 1.688 2.131; C 1.288 1.339 -0.605; O 2.072 2.083 -0.952; N 0.570 -1.622 0.461; O 0.937 -2.671 0.762"}}, {"species": "Ir(CO)3(NO)⁺", "spin": "doublet", "⟨S²⟩_in_ωB97M-V": 0.75, "starts_relaxed": {"by the learned potential": 20, "by DFT": 2}, "in_ωB97X-D3(BJ)": {"parts": [{"part": "Ir", "count": 1, "Hirshfeld_charge_e": 0.13, "Hirshfeld_spin": 0.08}, {"part": "CO", "count": 1, "distances_Å": {"Ir–C": 1.982}, "Hirshfeld_charge_e": 0.22, "Hirshfeld_spin": 0.01}, {"part": "CO", "count": 1, "distances_Å": {"Ir–C": 1.969}, "Hirshfeld_charge_e": 0.21, "Hirshfeld_spin": 0.0}, {"part": "CO", "count": 1, "distances_Å": {"Ir–C": 1.925}, "Hirshfeld_charge_e": 0.2, "Hirshfeld_spin": 0.02}, {"part": "NO", "count": 1, "distances_Å": {"Ir–N": 2.045}, "Hirshfeld_charge_e": 0.24, "Hirshfeld_spin": 0.89}], "angles_degrees": {"C–Ir–C": [90, 180], "C–Ir–N": [89, 91, 179]}, "zero_point_energy_eV": 0.875, "atoms_Å": "Ir 0.000 0.000 0.000; C -0.941 -0.558 -1.653; O -1.470 -0.861 -2.592; C 0.934 0.553 1.643; O 1.468 0.872 2.575; C 0.305 1.743 -0.759; O 0.487 2.763 -1.191; N -0.337 -1.857 0.789; O -0.113 -2.397 1.762"}}, {"species": "Ir(CO)3(NO)⁻", "spin": "doublet", "⟨S²⟩_in_ωB97M-V": 0.8, "starts_relaxed": {"by the learned potential": 20, "by DFT": 3}, "in_ωB97X-D3(BJ)": {"parts": [{"part": "Ir", "count": 1, "Hirshfeld_charge_e": -0.1, "Hirshfeld_spin": -0.05}, {"part": "CO", "count": 1, "distances_Å": {"Ir–C": 1.91}, "Hirshfeld_charge_e": -0.21, "Hirshfeld_spin": 0.06}, {"part": "CO", "count": 2, "distances_Å": {"Ir–C": 1.896}, "Hirshfeld_charge_e": -0.21, "Hirshfeld_spin": -0.02}, {"part": "NO", "count": 1, "distances_Å": {"Ir–N": 1.975}, "Hirshfeld_charge_e": -0.28, "Hirshfeld_spin": 1.0}], "angles_degrees": {"C–Ir–C": [100, 101, 127], "C–Ir–N": [101, 132]}, "zero_point_energy_eV": 0.823, "atoms_Å": "Ir 0.000 0.000 0.000; C -0.738 -0.352 -1.726; O -1.217 -0.468 -2.773; C -0.952 0.520 1.555; O -1.551 0.898 2.470; C 0.942 1.605 -0.344; O 1.477 2.609 -0.553; N 0.611 -1.806 0.515; O 0.737 -2.516 1.459"}}], "notes_on_the_results": {"doubts": ["ωB97M-V lies 0.54 eV outside the other functionals' range for e⁻ + Ir(CO)3(NO) → Ir(CO)3⁺ + NO + 2 e⁻ (and over 0.3 eV for the adiabatic ionisation energy and 4 more thresholds), so the main value is unsure. In smaller compounds of transition metals where it did so, CCSD(T) usually lay towards the others.", "In the reference determinant of B2GP-PLYP-D3(BJ), Ir(CO)3(NO)⁻ is a mixture of spins (⟨S²⟩ is 1.11, against 0.75 for a pure doublet), which makes B2GP-PLYP-D3(BJ) less sure.", "In the reference determinant of B2GP-PLYP-D3(BJ), Ir(CO)2(NO)⁻ is a mixture of spins (⟨S²⟩ is 1.06, against 0.75 for a pure doublet), which makes B2GP-PLYP-D3(BJ) less sure.", "In ωB97M-V, Ir(CO)3(NO) at the anion's structure is a mixture of spins (⟨S²⟩ is 0.28, against 0.00 for a pure singlet), and no energy is corrected for that."]}, "run_times": ["ωB97X-D3(BJ) relaxations of a neutral species, with its vibrations, and its single points in four functionals and with spin–orbit coupling, and its ions at that structure, its Hartree–Fock orbitals and its dipole in small fields, in PySCF, 3 runs (7 to 9 atoms): 669 to 1,620 s each on 8 vCPUs (AMD EPYC).", "search over the ions' shapes, conformers and spins, with the learned potential OrbMol-v2, 3 runs (7 to 9 atoms): 26 to 56 s each on 4 vCPUs (AMD EPYC).", "ωB97X-D3(BJ) relaxations of a cation, with its vibrations, and its single points in four functionals and with spin–orbit coupling, in PySCF, 3 runs (7 to 9 atoms): 483 to 1,273 s each on 8 vCPUs (AMD EPYC, Intel Xeon).", "ωB97X-D3(BJ) relaxations of an anion, with its vibrations, and its single points in four functionals and with spin–orbit coupling, in PySCF, 3 runs (7 to 9 atoms): 728 to 2,044 s each on 8 vCPUs (AMD EPYC, Intel Xeon).", "ωB97X-D3(BJ) relaxations of a neutral species, with its vibrations, and its single points in four functionals and with spin–orbit coupling, and its ions at that structure, its Hartree–Fock orbitals and its dipole in small fields, in PySCF, 2 runs (2 atoms): 21 to 32 s each on 4 vCPUs (AMD EPYC).", "ωB97X-D3(BJ) relaxations of a cation, with its vibrations, and its single points in four functionals and with spin–orbit coupling, in PySCF, 2 runs (2 atoms): 20 to 26 s each on 4 vCPUs (AMD EPYC).", "ωB97X-D3(BJ) relaxations of an anion, in PySCF (2 atoms): 14 s on 4 vCPUs (AMD EPYC).", "ωB97X-D3(BJ) relaxations of an anion, with its vibrations, and its single points in four functionals and with spin–orbit coupling, in PySCF (2 atoms): 55 s on 4 vCPUs (AMD EPYC).", "a repeat of two charges' ωB97M-V single points, for the orbital between them, in PySCF (9 atoms): 385 s on 8 vCPUs (AMD EPYC)."]}